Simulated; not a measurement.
{"formula": "FeCo3", "space_group": "I4/mmm", "property": "relaxed structure and formation energy", "method": {"name": "r²SCAN", "program": "dft", "known_error": "On magnetic metals in our tests, it missed measured formation enthalpies by 0.08 eV per atom and volumes by 2% on average. Its competing phases and elements may have used one too. Put on one zero, their energies agreed within 0.13 meV per atom in nine of ten, but about one magnetic run in fifty ended in another state."}, "notes": ["A learned potential took the relaxation's first steps, and DFT finished it. No distortion of lower symmetry was looked for, except any that an order of spins or orbitals brings, so the crystal may be unstable against one.", "The hull is built from a list of measured and predicted phases of these elements, in the same method. Most of those were relaxed by a learned potential and then loosely by DFT, which in a few left the potential's cell as it was.", "In our tests the cohesive energies of 22 transition metals missed by 0.4 eV per atom on average, and a compound carries its elements' errors in proportion.", "The states at the Fermi level are averaged over about 0.1 eV.", "A label such as Co1 counts that element's sites, in the structure's order.", "The formation energy is relative to ferromagnetic bcc Fe and ferromagnetic fcc Co (lower in r²SCAN than its usual form).", "r²SCAN puts the magnetic metals Cr, Fe and Co too low in energy beside many of their compounds, so one that has been made can seem unstable, most of all where that element is among its competing phases. In our tests, the formation energies of CoSb, Co₂P, Zr₂Co, HfCo₂, FeGe, FeSi and Cr₃Si lay about 0.1 to 0.2 eV per atom above measured ones, but those of Pt's alloys with Cr or Fe (CrPt₃, FePt, FePt₃ and Fe₃Pt) lay about as far below.", "r²SCAN can give a metal moments that are too large, or that the real one lacks, and can choose the wrong order."], "caution": "Some of these results are doubtful; see the notes after them.", "structure": {"cell": {"a": 3.529, "c": 14.196}, "sites": [["Fe", "4e", 0, 0, 0.1234], ["Co", "4c", 0, 0.5, 0], ["Co", "4d", 0, 0.5, 0.25], ["Co", "4e", 0, 0, 0.3734]], "relaxed_in": "r²SCAN", "before_relaxation": {"source": "a calculated one from the Alexandria database", "space_group": "I4/mmm", "cell": {"a": 3.543, "c": 14.183}, "sites": [["Fe", "4e", 0, 0, 0.1237], ["Co", "4c", 0, 0.5, 0], ["Co", "4d", 0, 0.5, 0.25], ["Co", "4e", 0, 0, 0.374]]}}, "values": {"formation_energy_eV_per_atom": -0.009, "energy_above_hull_meV_per_atom": 101, "cohesive_energy_eV_per_atom": 4.72, "band_gap_eV": 0.0, "states_at_fermi_level_per_eV_per_atom": 0.58, "unenhanced_sommerfeld_coefficient_mJ_per_K2_per_mol_of_atoms": 1.37, "density_g_per_cm3": 8.74, "volume_Å3_per_atom": 11.05, "magnetic_order": "ferromagnetic", "kind_of_order_is_decided_in_this_method": true, "net_moment_μB_per_formula_unit": 8.16, "dimensions_of_bonding": 3, "is_polar": false, "nearest_neighbours_Å": {"Co–Co": 2.49, "Fe–Co": 2.49}, "neighbours": {"Fe": "12 Co (4 at 2.49, 4 at 2.50 and 4 at 2.52 Å) [cuboctahedron]", "Co1": "4 Fe at 2.49 Å and 8 Co (4 at 2.50 and 4 at 2.52 Å) [cuboctahedron]", "Co2": "8 Co (4 at 2.49 and 4 at 2.50 Å) and 4 Fe at 2.52 Å [cuboctahedron]", "Co3": "8 Co (4 at 2.49 and 4 at 2.52 Å) and 4 Fe at 2.50 Å [cuboctahedron]"}, "shortest_distances_of_other_pairs_Å": {"Fe–Fe": 3.5}, "lowest_mixture_of_other_formulas": [{"formula": "Fe3Co4", "space_group": "I4/mmm", "share_of_atoms": 0.583, "formation_energy_eV_per_atom": -0.189, "structure_is_from": "Alexandria"}, {"formula": "Co", "share_of_atoms": 0.417}], "energy_above_that_mixture_meV_per_atom": 101}, "notes_on_the_results": {"notes": ["Another structure of this formula, one from the Materials Project in space group Pm-3m, lies 5 meV per atom below the crystal, which counts as a tie, and has nearly the same volume."]}, "run_times": {"relaxation_and_ground_state": ["The learned potential PET-OMat, first guess at the structure, which DFT may not use (8 atoms): 13 s on 4 vCPUs (AMD EPYC).", "r²SCAN single point, 9 runs (8 atoms): from 9 s (100 k-points, spin-polarised) to 66 s (1,125 k-points, spin-polarised) on 4 vCPUs (AMD EPYC), summing to 3.8 min.", "r²SCAN single point, 12 runs (16 atoms, 256 k-points, spin-polarised, light settings): 12 to 69 s each on 16 vCPUs (AMD EPYC), summing to 5.1 min.", "r²SCAN relaxation, 3 runs (spin-polarised): from 10 s (8 atoms, 512 k-points, 5 steps) to 32 s (16 atoms, 216 k-points, 9 steps) on 16 vCPUs (AMD EPYC), summing to 63 s.", "r²SCAN single point, 5 runs (8 atoms, 512 k-points, spin-polarised, light settings): 3.6 to 8.9 min each on 4 vCPUs (AMD EPYC), summing to 30 min.", "r²SCAN single point (8 atoms, 512 k-points, spin-polarised, light settings): 2.6 min on 16 vCPUs (AMD EPYC).", "r²SCAN single point with band energies (8 atoms, 1,125 k-points, bands at 223 k-points, spin-polarised): 17 s on 16 vCPUs (AMD EPYC).", "Together these used 4.7 vCPU-hours."]}}